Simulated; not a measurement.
{"formula": "Pd4AgZn5", "space_group": "P4/mmm", "property": "electric field gradients and quadrupole couplings", "method": {"name": "r²SCAN", "program": "our DFT code", "known_error": "In our tests on 74 crystals, 83 quadrupole couplings of various elements lay typically 10% from the measured ones, and within 25% four times in five, though small ones can be far off."}, "notes": ["The gradients are for atoms at rest. Vzz is the tensor's principal value of largest size. A coupling is the size of eQVzz/h, for the isotope's tabulated quadrupole moment Q (Stone, IAEA, INDC(NDS)-0833, 2021). A site's number counts its element's sites in the structure's order."], "caution": "Some of these results are doubtful; see the notes after them.", "structure": {"cell": {"a": 2.896, "c": 17.02}, "sites": [["Pd", "2g", 0, 0, 0.2072], ["Pd", "2g", 0, 0, 0.4024], ["Ag", "1a", 0, 0, 0], ["Zn", "1d", 0.5, 0.5, 0.5], ["Zn", "2h", 0.5, 0.5, 0.1104], ["Zn", "2h", 0.5, 0.5, 0.3049]], "relaxed_in": "r²SCAN", "starting_structure": "a calculated one from the Alexandria database"}, "values": {"sites": {"Pd1": {"Vzz_1e21_V_per_m2": 4.39, "asymmetry": 0.0, "isotope": "105Pd", "quadrupole_coupling_size_MHz": 70.1, "highest_NQR_line_MHz": 21.0}, "Pd2": {"Vzz_1e21_V_per_m2": 4.21, "asymmetry": 0.0, "isotope": "105Pd", "quadrupole_coupling_size_MHz": 67.1, "highest_NQR_line_MHz": 20.1}, "Ag": {"Vzz_1e21_V_per_m2": 3.21, "asymmetry": 0.0}, "Zn1": {"Vzz_1e21_V_per_m2": -1.68, "asymmetry": 0.0, "Vzz_axis": "along c", "isotope": "67Zn", "quadrupole_coupling_size_MHz": 4.95, "highest_NQR_line_MHz": 1.49}, "Zn2": {"Vzz_1e21_V_per_m2": -0.89, "asymmetry": 0.0, "Vzz_axis": "along c", "isotope": "67Zn", "quadrupole_coupling_size_MHz": 2.62, "highest_NQR_line_MHz": 0.787}, "Zn3": {"Vzz_1e21_V_per_m2": -1.64, "asymmetry": 0.0, "Vzz_axis": "along c", "isotope": "67Zn", "quadrupole_coupling_size_MHz": 4.84, "highest_NQR_line_MHz": 1.45}}}, "ground_state": {"method": "r²SCAN", "program": "our DFT code", "energy_above_hull_meV_per_atom": 15, "magnetic_order": "none"}, "notes_on_the_results": {"notes": ["The gradient at Pd1 and Pd2 is what is left of large parts that cancel. In our repeats of gradients over 0.3 × 10²¹ V/m² that passed our other checks, our DFT code's and VASP's sizes differed by over a quarter at 3 of 36 sites of Pd and 12 of 55 of Pt.", "At Pd1, Pd2 and Ag, a coarser mesh of k-points may change the gradient by up to a quarter, or by 0.04 × 10²¹ V/m² where it is small."]}, "run_times": {"this_property": ["Our DFT code, r²SCAN single point with electric field gradients (10 atoms, 2,904 k-points): 24 s on 16 vCPUs (AMD EPYC).", "Our DFT code, r²SCAN single point with electric field gradients (10 atoms, 1,296 k-points): 41 s on 4 vCPUs (AMD EPYC).", "Together these used 9.1 vCPU-minutes."]}}